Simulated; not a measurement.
{"formula": "CsRbCd2Sb2", "space_group": "P4mm", "property": "band gap", "method": {"name": "HSE06, without phonons or spin–orbit coupling, but for the values that name the coupling", "program": "dft", "known_error": "In our tests HSE06 closed several narrow gaps, of up to 0.3 eV, and an optical one of 0.75 eV. A zero can also be false where the real crystal has a lower symmetry."}, "caution": "The crystal's structure or ground state is in some doubt; see the notes after the results.", "values": {"band_gap_eV": 0.0, "band_gap_with_spin_orbit_eV": 0.0}, "structure": {"cell": {"a": 4.899, "c": 8.726}, "sites": [["Cs", "1a", 0, 0, 0], ["Rb", "1b", 0.5, 0.5, 0.3086], ["Cd", "2c", 0.5, 0, 0.6458], ["Sb", "1a", 0, 0, 0.4522], ["Sb", "1b", 0.5, 0.5, 0.8373]], "relaxed_in": "r²SCAN+rVV10", "starting_structure": "a calculated one from the Open Quantum Materials Database"}, "ground_state": {"method": "r²SCAN+rVV10", "program": "dft", "energy_above_hull_meV_per_atom": 4, "band_gap_eV": 0.0, "band_gap_with_spin_orbit_eV": 0.0, "magnetic_order": "none"}, "notes_on_the_results": {"notes": ["The bands touch, cross or nearly do, so any gap is under 0.05 eV.", "The band edges aren't followed once the gap has closed, so how far the bands overlap or have crossed is unknown.", "When HSE06 is made self-consistent with spin–orbit coupling, any gap is still under 0.05 eV.", "The remaining notes are on the crystal's structure and ground state.", "The ground state's bands, in r²SCAN+rVV10, touch or overlap only slightly, and that functional can close a real gap."]}, "run_times": {"this_property": ["HSE06 single point with band energies (6 atoms, 64 k-points, bands at 2 k-points): 30 s on 16 vCPUs (Intel Xeon).", "HSE06+SOC single point with band energies (6 atoms, 64 k-points, bands at 2 k-points): 6.5 min on 16 vCPUs (Intel Xeon).", "Together these used 1.9 vCPU-hours."]}}